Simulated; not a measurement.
{"formula": "AgZnIrF6", "space_group": "P-31c", "property": "effective masses", "method": {"name": "r²SCAN without spin–orbit coupling or phonons, as the bare bands' conductivity masses, averaged over each edge's carriers at 300 K", "program": "The DFT code and BoltzTraP2 26.3.1"}, "notes": ["A carrier's mass is the harmonic mean over directions.", "The distance to the next band is the least at one k-point, among the states within 0.1 eV of the edge.", "Spin–orbit coupling on its heavy atoms can change the masses markedly.", "Spin–orbit coupling splits a degenerate valence top, and can make the holes' density-of-states mass lighter.", "The remaining notes are on the crystal's structure and ground state.", "r²SCAN puts Cu's and Ag's filled d levels too high, so such a compound's gap is typically 1 to 2 eV too narrow, and can close.", "With spin–orbit coupling a gap in r²SCAN is usually too narrow, so it needn't be nearer the real one than the gap without."], "caution": "Some of these results are doubtful; see the notes after them.", "values": {"electron_mass_mₑ": 0.53, "electron_masses_by_direction_mₑ": {"in the ab plane": 0.53, "along c": 0.54}, "electron_density_of_states_mass_mₑ": 0.53, "effective_density_of_conduction_states_at_300_K_per_cm3": 9.6e+18, "conduction_bottom_at": "Γ", "distance_to_the_next_conduction_band_eV": 0.91, "hole_mass_mₑ": 6.7, "hole_masses_by_direction_mₑ": {"in the ab plane": 7.6, "along c": 5.4}, "hole_density_of_states_mass_mₑ": 10, "effective_density_of_valence_states_at_300_K_per_cm3": 8.1e+20, "valence_top_at": "Γ", "distance_to_the_next_valence_band_eV": 0.0}, "structure": {"cell": {"a": 5.398, "c": 10.194}, "sites": [["Ag", "2b", 0, 0, 0], ["Zn", "2c", "1/3", "2/3", 0.25], ["Ir", "2d", "2/3", "1/3", 0.25], ["F", "12i", 0.0036, 0.359, 0.6471]], "relaxed_in": "r²SCAN", "starting_structure": "a calculated one from the Alexandria database"}, "ground_state": {"method": "r²SCAN", "program": "dft", "energy_above_hull_meV_per_atom": 48, "magnetic_order": "none"}, "notes_on_the_results": {"notes": ["Two bands meet at the valence top, to within 5 meV."], "on_the_method": {"known_error": "We have no test on bands as narrow as its holes', whose masses depend strongly on the functional, and whose real carriers often hop as small polarons."}}, "run_times": {"this_property": ["r²SCAN single point with band energies (18 atoms, 48 k-points, bands at 35 k-points): 14 s on 4 vCPUs (AMD EPYC).", "r²SCAN single point with band energies, 4 runs (18 atoms, 48 k-points): from 6 s (bands at 96 k-points) to 24 s (bands at 320 k-points) on 16 vCPUs (AMD EPYC), summing to 61 s.", "BoltzTraP2, band interpolation and Boltzmann transport (18 atoms, 7 bands, 254 irreducible k-points): 6 s on 4 vCPUs (AMD EPYC).", "Together these used 18 vCPU-minutes."]}}